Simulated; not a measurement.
{"formula": "Sc5GaSn3", "space_group": "P6_3/mcm", "property": "a calculation that gave no result", "of": {"calculation": "magnetocrystalline anisotropy", "settings": {"functional": "r2SCAN", "self-consistent": false}}, "method": {"name": "magnetocrystalline anisotropy, for the crystal as relaxed in r²SCAN", "program": "dft"}, "caution": "The crystal's structure or ground state is in some doubt; see the notes after the results.", "structure": {"cell": {"a": 8.661, "c": 6.098}, "sites": [["Sc", "4d", "1/3", "2/3", 0], ["Sc", "6g", 0.2617, 0, 0.25], ["Ga", "2b", 0, 0, 0], ["Sn", "6g", 0.6126, 0, 0.25]], "relaxed_in": "r²SCAN", "starting_structure": "a calculated one from the Open Quantum Materials Database"}, "ground_state": {"method": "r²SCAN", "program": "dft", "energy_above_hull_meV_per_atom": 0, "magnetic_order": "antiferromagnetic", "kind_of_order_is_decided_in_this_method": false}, "notes_on_the_results": {"notes": ["The anisotropy is not settled, since the spins' response to spin–orbit coupling could not be solved.", "The remaining notes are on the crystal's structure and ground state.", "The magnetic order is undecided, since the lowest states are too close to rank with confidence. DFT often gives a metal weak moments that the real one lacks, so this one's may not be real."]}, "run_times": {"this_calculation": ["r²SCAN single point with force-theorem magnetic anisotropy, stopped by an error (18 atoms, 150 k-points, spin-polarised): 3.5 min on 16 vCPUs (AMD EPYC)."]}}